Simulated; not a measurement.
{"series": "Exchange of X in InX3 with NH3, in the gas", "what_changes": "the ligand X", "about": "These values are gathered from the members' own records, and the series may have further members that aren't given here. A pair of members is compared in the methods that have both. The methods disagree on it if two put it in opposite orders, each by more than any stated margin, and it's otherwise too close to tell if one is within that margin. Signs are counted likewise. A percentage is null where the mean size is within the margin. Agreement between methods doesn't show that they're right.", "quantities": [{"quantity": "the reaction's enthalpy at 298 K, in kJ/mol", "methods_and_checks": ["Single points, in Gaussian bases, on PBE0-D3(BJ) structures, with shared vibrational and spin–orbit terms. CCSD(T) is in a triple-zeta basis, with MP2's correction to quadruple zeta. A member may never have been made. The check that follows covers only the members that are marked as within it. On 30 measured exchange enthalpies (nearly all the mean, per ligand, of replacing all of a centre's halides, methyls or hydrides with HF or water), ωB97M-V is off by a mean of 5 kJ/mol (11%), and passes the marks that were set beforehand."], "members": [{"member": "InH3 (X = H)", "ωB97M-V": -7.2, "PBE0-D3(BJ)": -4.4, "r²SCAN-D4": -13.6, "ωB97M(2)": -11.6, "CCSD(T)": -13.3}, {"member": "InMe3 (X = Me)", "ωB97M-V": -45.1, "PBE0-D3(BJ)": -42.9, "r²SCAN-D4": -49.5, "ωB97M(2)": -48.2, "CCSD(T)": -47.0}, {"member": "InEt3 (X = Et)", "ωB97M-V": -54.7, "PBE0-D3(BJ)": -52.0, "r²SCAN-D4": -59.3, "ωB97M(2)": -57.5, "CCSD(T)": -55.6}, {"member": "InF3 (X = F)", "ωB97M-V": 25.0, "PBE0-D3(BJ)": 21.3, "r²SCAN-D4": 30.1, "ωB97M(2)": 24.3, "CCSD(T)": 16.7}, {"member": "InCl3 (X = Cl)", "ωB97M-V": 87.3, "PBE0-D3(BJ)": 89.0, "r²SCAN-D4": 89.0, "ωB97M(2)": 85.4, "CCSD(T)": 83.0}, {"member": "InBr3 (X = Br)", "ωB97M-V": 108.1, "PBE0-D3(BJ)": 112.5, "r²SCAN-D4": 110.3, "ωB97M(2)": 109.0, "CCSD(T)": 105.8}, {"member": "InI3 (X = I)", "ωB97M-V": 122.0, "PBE0-D3(BJ)": 129.3, "r²SCAN-D4": 124.4, "ωB97M(2)": 125.1, "CCSD(T)": 122.5}, {"member": "In(NMe2)3 (X = NMe2, dimethylamido)", "ωB97M-V": -6.3, "PBE0-D3(BJ)": -5.6, "r²SCAN-D4": -4.3, "ωB97M(2)": -5.0, "CCSD(T)": -3.6}, {"member": "In(NEtMe)3 (X = NEtMe, ethylmethylamido)", "ωB97M-V": -1.6, "PBE0-D3(BJ)": -1.7, "r²SCAN-D4": -0.3, "ωB97M(2)": -1.5, "CCSD(T)": -0.8}, {"member": "In(NEt2)3 (X = NEt2, diethylamido)", "ωB97M-V": -0.8, "PBE0-D3(BJ)": -1.0, "r²SCAN-D4": -3.3, "ωB97M(2)": -0.4, "CCSD(T)": 1.4}, {"member": "In(OMe)3 (X = OMe, methoxo)", "ωB97M-V": 8.0, "PBE0-D3(BJ)": 7.1, "r²SCAN-D4": 14.0, "ωB97M(2)": 10.9, "CCSD(T)": 8.8}, {"member": "In(OEt)3 (X = OEt, ethoxo)", "ωB97M-V": 15.3, "PBE0-D3(BJ)": 14.8, "r²SCAN-D4": 21.9, "ωB97M(2)": 18.7, "CCSD(T)": 17.0}, {"member": "In(OiPr)3 (X = OiPr, isopropoxo)", "ωB97M-V": 25.3, "PBE0-D3(BJ)": 23.6, "r²SCAN-D4": 31.2, "ωB97M(2)": 28.5, "CCSD(T)": 27.2}, {"member": "In(OtBu)3 (X = OtBu, tert-butoxo)", "ωB97M-V": 26.8, "PBE0-D3(BJ)": 24.5, "r²SCAN-D4": 31.9, "ωB97M(2)": 30.5, "CCSD(T)": 29.3}, {"member": "In(acac)3 (X = acac, acetylacetonato)", "ωB97M-V": 105.5, "PBE0-D3(BJ)": 95.7, "r²SCAN-D4": 107.3, "ωB97M(2)": 107.8}, {"member": "In(iPr-fmd)3 (X = iPr-fmd, N,N'-diisopropylformamidinato)", "ωB97M-V": 84.3, "PBE0-D3(BJ)": 78.8, "r²SCAN-D4": 80.8, "ωB97M(2)": 84.5}], "agreement": {"margin": 4.0, "all methods": {"on_each_member's_sign": {"agree": 13, "disagree": 0, "too_close_to_tell": 3}, "on_each_pair's_order": {"agree": 108, "disagree": 0, "too_close_to_tell": 12}}, "PBE0-D3(BJ) against ωB97M-V": {"on_each_member's_sign": {"agree": 14, "disagree": 0, "too_close_to_tell": 2}, "on_each_pair's_order": {"agree": 110, "disagree": 0, "too_close_to_tell": 10}, "mean_difference": -0.181, "mean_absolute_difference_as_percent_of_the_mean_size": 6.4, "mean_absolute_difference_in_changes_between_members_as_percent_of_their_mean_size": 7.3}, "r²SCAN-D4 against ωB97M-V": {"on_each_member's_sign": {"agree": 14, "disagree": 0, "too_close_to_tell": 2}, "on_each_pair's_order": {"agree": 111, "disagree": 0, "too_close_to_tell": 9}, "mean_difference": 1.17, "mean_absolute_difference_as_percent_of_the_mean_size": 8.5, "mean_absolute_difference_in_changes_between_members_as_percent_of_their_mean_size": 7.8}, "ωB97M(2) against ωB97M-V": {"on_each_member's_sign": {"agree": 14, "disagree": 0, "too_close_to_tell": 2}, "on_each_pair's_order": {"agree": 112, "disagree": 0, "too_close_to_tell": 8}, "mean_difference": 0.538, "mean_absolute_difference_as_percent_of_the_mean_size": 4.8, "mean_absolute_difference_in_changes_between_members_as_percent_of_their_mean_size": 4.7}, "CCSD(T) against ωB97M-V": {"on_each_member's_sign": {"agree": 11, "disagree": 0, "too_close_to_tell": 3}, "on_each_pair's_order": {"agree": 84, "disagree": 0, "too_close_to_tell": 7}, "mean_difference": -0.764, "mean_absolute_difference_as_percent_of_the_mean_size": 6.9, "mean_absolute_difference_in_changes_between_members_as_percent_of_their_mean_size": 6.6}}}, {"quantity": "the saddle point's enthalpy over the separate reactants at 298 K, in kJ/mol", "methods_and_checks": ["Single points, in Gaussian bases, on PBE0-D3(BJ) structures, with shared vibrational and spin–orbit terms. CCSD(T) is in a triple-zeta basis, with MP2's correction to quadruple zeta. A member may never have been made. The check that follows covers only the members that are marked as within it. A check on 9 measured activation energies (of β-hydride elimination from alkyls of B, Al and Ga, and of the decay of SiH4, Si2H6 and GeH4) missed its marks, as only 5 gave a saddle in PBE0. With ωB97M-V added for such saddles, 9 of the same cases give one, and ωB97M-V is off by a mean of 10 kJ/mol (6.3%), and most on Si2H6, whose saddle lies under its products. Its changes between like molecules are 83% off, and too few are clear for a verdict. Any complex of the two reactants isn't calculated here. Where a Lewis acid meets a base such as NH3 or H2O, the barrier from their complex can be higher by 100 kJ/mol or more."], "members": [{"member": "InH3 (X = H)", "ωB97M-V": 76.0, "PBE0-D3(BJ)": 64.4, "r²SCAN-D4": 54.7, "ωB97M(2)": 74.7, "CCSD(T)": 75.1}, {"member": "InMe3 (X = Me)", "ωB97M-V": 70.2, "PBE0-D3(BJ)": 59.0, "r²SCAN-D4": 49.6, "ωB97M(2)": 70.9, "CCSD(T)": 71.4}, {"member": "InEt3 (X = Et)", "ωB97M-V": 62.9, "PBE0-D3(BJ)": 52.2, "r²SCAN-D4": 43.1, "ωB97M(2)": 63.8, "CCSD(T)": 63.7}, {"member": "In(NMe2)3 (X = NMe2, dimethylamido)", "note": "The saddle lies below the separate reactants, which first bind to each other. In enthalpy the saddle lies below the separate products, so parting those takes more than this barrier.", "ωB97M-V": -20.1, "PBE0-D3(BJ)": -29.4, "r²SCAN-D4": -32.9, "ωB97M(2)": -19.1, "CCSD(T)": -19.8}, {"member": "In(NEtMe)3 (X = NEtMe, ethylmethylamido)", "note": "The saddle lies below the separate reactants, which first bind to each other. In enthalpy the saddle lies below the separate products, so parting those takes more than this barrier.", "ωB97M-V": -29.9, "PBE0-D3(BJ)": -38.5, "r²SCAN-D4": -42.9, "ωB97M(2)": -28.8, "CCSD(T)": -30.2}, {"member": "In(NEt2)3 (X = NEt2, diethylamido)", "note": "The saddle lies below the separate reactants, which first bind to each other. In enthalpy the saddle lies below the separate products, so parting those takes more than this barrier.", "ωB97M-V": -26.3, "PBE0-D3(BJ)": -33.4, "r²SCAN-D4": -36.3, "ωB97M(2)": -24.2}, {"member": "In(OMe)3 (X = OMe, methoxo)", "note": "The saddle lies below the separate reactants, which first bind to each other. In enthalpy the saddle lies below the separate products, so parting those takes more than this barrier.", "ωB97M-V": -43.4, "PBE0-D3(BJ)": -49.8, "r²SCAN-D4": -51.1, "ωB97M(2)": -40.8, "CCSD(T)": -41.6}, {"member": "In(OEt)3 (X = OEt, ethoxo)", "note": "The saddle lies below the separate reactants, which first bind to each other. In enthalpy the saddle lies below the separate products, so parting those takes more than this barrier.", "ωB97M-V": -41.7, "PBE0-D3(BJ)": -47.3, "r²SCAN-D4": -48.1, "ωB97M(2)": -37.9, "CCSD(T)": -39.2}, {"member": "In(OiPr)3 (X = OiPr, isopropoxo)", "note": "The saddle lies below the separate reactants, which first bind to each other. In enthalpy the saddle lies below the separate products, so parting those takes more than this barrier.", "ωB97M-V": -37.3, "PBE0-D3(BJ)": -42.6, "r²SCAN-D4": -42.2, "ωB97M(2)": -33.1, "CCSD(T)": -34.6}, {"member": "In(OtBu)3 (X = OtBu, tert-butoxo)", "note": "The saddle lies below the separate reactants, which first bind to each other. In enthalpy the saddle lies below the separate products, so parting those takes more than this barrier.", "ωB97M-V": -38.7, "PBE0-D3(BJ)": -43.9, "r²SCAN-D4": -43.5, "ωB97M(2)": -33.9}, {"member": "In(acac)3 (X = acac, acetylacetonato)", "note": "PBE0-D3(BJ) gave no saddle here that could be followed down to both sides, so for this barrier the structures and vibrations of the saddle and the reactants are ωB97M-V's. In enthalpy the saddle lies below the separate products, so parting those takes more than this barrier.", "ωB97M-V": 81.9, "PBE0-D3(BJ)": 67.9, "r²SCAN-D4": 77.4, "ωB97M(2)": 86.3}, {"member": "In(iPr-fmd)3 (X = iPr-fmd, N,N'-diisopropylformamidinato)", "note": "In enthalpy the saddle lies below the separate products, so parting those takes more than this barrier.", "ωB97M-V": 0.8, "PBE0-D3(BJ)": -8.2, "r²SCAN-D4": -12.3, "ωB97M(2)": 4.4}], "agreement": {"margin": 4.0, "all methods": {"on_each_member's_sign": {"agree": 11, "disagree": 1}, "on_each_pair's_order": {"agree": 57, "disagree": 0, "too_close_to_tell": 9}}, "PBE0-D3(BJ) against ωB97M-V": {"on_each_member's_sign": {"agree": 11, "disagree": 0, "too_close_to_tell": 1}, "on_each_pair's_order": {"agree": 60, "disagree": 0, "too_close_to_tell": 6}, "mean_difference": -8.67, "mean_absolute_difference_as_percent_of_the_mean_size": 19.7, "mean_absolute_difference_in_changes_between_members_as_percent_of_their_mean_size": 5.8}, "r²SCAN-D4 against ωB97M-V": {"on_each_member's_sign": {"agree": 11, "disagree": 0, "too_close_to_tell": 1}, "on_each_pair's_order": {"agree": 59, "disagree": 0, "too_close_to_tell": 7}, "mean_difference": -11.6, "mean_absolute_difference_as_percent_of_the_mean_size": 26.2, "mean_absolute_difference_in_changes_between_members_as_percent_of_their_mean_size": 12.7}, "ωB97M(2) against ωB97M-V": {"on_each_member's_sign": {"agree": 11, "disagree": 0, "too_close_to_tell": 1}, "on_each_pair's_order": {"agree": 61, "disagree": 0, "too_close_to_tell": 5}, "mean_difference": 2.33, "mean_absolute_difference_as_percent_of_the_mean_size": 5.8, "mean_absolute_difference_in_changes_between_members_as_percent_of_their_mean_size": 3.8}, "CCSD(T) against ωB97M-V": {"on_each_member's_sign": {"agree": 8, "disagree": 0}, "on_each_pair's_order": {"agree": 26, "disagree": 0, "too_close_to_tell": 2}, "mean_difference": 1.01, "mean_absolute_difference_as_percent_of_the_mean_size": 2.8, "mean_absolute_difference_in_changes_between_members_as_percent_of_their_mean_size": 2.6}}}]}